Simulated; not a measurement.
{"formula": "La6IrSe5", "space_group": "C2/m", "property": "magnetic ground state among collinear orders", "method": {"name": "r²SCAN+rVV10", "program": "dft", "known_error": "On metals with no moment on V to Ni or in an f shell in our tests, it told rightly whether a magnet has a net moment or is an antiferromagnet in 4 of 7, gave moments to 7 of 18 that have no magnetic order, and made weak magnets' moments several times too large. Its competing phases and elements may have used any of our builds. Put on one zero, their energies agreed within 0.13 meV per atom in nine of ten, but about one magnetic run in fifty ended in another state."}, "notes": ["The moments are spins alone, and a site's is that within a sphere whose radius is about 0.4 of its atom's shortest bond.", "A label such as La1 counts that element's sites, in the structure's order.", "The values with spin–orbit coupling rest on a further run, with no atom moved and the spins started along c. All the others leave it out."], "caution": "Some of these results are doubtful; see the notes after them.", "values": {"magnetic_order": "ferromagnetic", "kind_of_order_is_decided_in_this_method": false, "net_moment_μB_per_formula_unit": 0.93, "magnetisation_T": 0.032, "site_moments_μB": {"La1": 0.05, "La2": 0.05, "Ir": -0.05}, "spin_polarisation_at_fermi_level_percent": -36, "with_spin_orbit": {"net_spin_moment_μB_per_formula_unit": 0.72}, "without_it_on_the_same_k_points": {"net_spin_moment_μB_per_formula_unit": 0.89}, "list_of_orders": [{"order": "parallel spins", "energy_meV_per_magnetic_atom": 0}, {"order": "no moments", "energy_meV_per_magnetic_atom": 1.9}]}, "structure": {"cell": {"a": 7.49, "b": 12.913, "c": 7.448, "beta": 109.58}, "sites": [["La", "4i", 0.2371, 0, 0.757], ["La", "8j", 0.2377, 0.1585, 0.2388], ["Ir", "2a", 0, 0, 0], ["Se", "2d", 0, 0.5, 0.5], ["Se", "4g", 0, 0.3341, 0], ["Se", "4h", 0, 0.1743, 0.5]], "relaxed_in": "r²SCAN+rVV10", "starting_structure": "a calculated one from the Alexandria database"}, "ground_state": {"method": "r²SCAN+rVV10", "program": "dft", "energy_above_hull_meV_per_atom": 0}, "notes_on_the_results": {"notes": ["By their coarse meshes of k-points, the list's energies can be several meV off.", "The polarisation is averaged over about 0.1 eV, and is negative since it favours the minority spin.", "The magnetic order is undecided, since the lowest states are too close to rank with confidence. One of them has no moments, and the values are for another. The pairs that Se bridges at over 140° are La–Se–La at 6.09 to 6.35 Å (172 to 180°), all parallel. DFT often gives a metal weak moments that the real one lacks, so this one's may not be real.", "This is the lowest state found from seven collinear starts. The list's distances and energies, per La or Ir atom, are from rougher runs with fewer k-points, on the structure relaxed from parallel spins. With the full k-points, and relaxed only where that promised a gain, the best other state lies 1.7 meV per La or Ir atom higher."]}}